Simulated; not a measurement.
{"formula": "Ti7Cl16", "space_group": "P2_1/c", "property": "electric field gradients and quadrupole couplings", "method": {"name": "r²SCAN+U (U = 1.4 eV on Ti)", "program": "dft", "known_error": "In our tests on 74 crystals, none a known magnet or with a U, 83 quadrupole couplings lay typically 10% from the measured ones, but small ones can be far off, and in four salts with nearly degenerate d orbitals Fe's Mössbauer splittings were mostly 1.6 to 3 times too large."}, "notes": ["The gradients are for atoms at rest. Vzz is the tensor's principal value of largest size. A coupling is the size of eQVzz/h, for the isotope's tabulated quadrupole moment Q (Stone, IAEA, INDC(NDS)-0833, 2021). A site's number counts its element's sites in the structure's order.", "The gradients are those of the magnetic state, whose order, uneven filling of the orbitals or slight distortion can give a site a gradient or an asymmetry that the structure's symmetry forbids. Where it makes a site's atoms differ, the largest is given. An NQR line leaves out the hyperfine field of that order, which would split it.", "The remaining notes are on the crystal's structure and ground state.", "In our tests on five chlorides and bromides, the gap in r²SCAN with a U was up to 1.5 eV too narrow.", "r²SCAN+U can choose the wrong magnetic order, or give one to a crystal that really has none.", "With a U, an order of the d orbitals can distort a crystal far more than it really does."], "caution": "Some of these results are doubtful; see the notes after them.", "values": {"sites": {"Ti1": {"Vzz_1e21_V_per_m2": -4.5, "asymmetry": 0.82, "isotope": "49Ti", "quadrupole_coupling_size_MHz": 26.9, "highest_NQR_line_MHz": 5.34}, "Ti2": {"Vzz_1e21_V_per_m2": 5.96, "asymmetry": 0.45, "isotope": "49Ti", "quadrupole_coupling_size_MHz": 35.6, "highest_NQR_line_MHz": 7.46}, "Ti3": {"Vzz_1e21_V_per_m2": 5.87, "asymmetry": 0.44, "isotope": "49Ti", "quadrupole_coupling_size_MHz": 35.1, "highest_NQR_line_MHz": 7.37}, "Ti4": {"Vzz_1e21_V_per_m2": -4.86, "asymmetry": 0.45, "isotope": "49Ti", "quadrupole_coupling_size_MHz": 29.0, "highest_NQR_line_MHz": 6.09}, "Cl1": {"Vzz_1e21_V_per_m2": -3.04, "asymmetry": 0.33, "Vzz_axis": "at 64° to its shortest bond (to Ti)", "isotope": "35Cl", "quadrupole_coupling_size_MHz": 6.0, "highest_NQR_line_MHz": 3.05}, "Cl2": {"Vzz_1e21_V_per_m2": -3.72, "asymmetry": 0.58, "Vzz_axis": "at 66° to its shortest bond (to Ti)", "isotope": "35Cl", "quadrupole_coupling_size_MHz": 7.35, "highest_NQR_line_MHz": 3.88}, "Cl3": {"Vzz_1e21_V_per_m2": -2.93, "asymmetry": 0.75, "Vzz_axis": "at 61° to its shortest bond (to Ti)", "isotope": "35Cl", "quadrupole_coupling_size_MHz": 5.78, "highest_NQR_line_MHz": 3.15}, "Cl4": {"Vzz_1e21_V_per_m2": -3.44, "asymmetry": 0.57, "Vzz_axis": "at 62° to its shortest bond (to Ti)", "isotope": "35Cl", "quadrupole_coupling_size_MHz": 6.8, "highest_NQR_line_MHz": 3.58}, "Cl5": {"Vzz_1e21_V_per_m2": -7.53, "asymmetry": 0.29, "Vzz_axis": "at 89° to its shortest bond (to Ti)", "isotope": "35Cl", "quadrupole_coupling_size_MHz": 14.9, "highest_NQR_line_MHz": 7.54}, "Cl6": {"Vzz_1e21_V_per_m2": -3.18, "asymmetry": 0.14, "Vzz_axis": "towards a neighbouring Ti", "isotope": "35Cl", "quadrupole_coupling_size_MHz": 6.28, "highest_NQR_line_MHz": 3.15}, "Cl7": {"Vzz_1e21_V_per_m2": -5.68, "asymmetry": 0.56, "Vzz_axis": "at 86° to its shortest bond (to Ti)", "isotope": "35Cl", "quadrupole_coupling_size_MHz": 11.2, "highest_NQR_line_MHz": 5.89}, "Cl8": {"Vzz_1e21_V_per_m2": -5.72, "asymmetry": 0.62, "Vzz_axis": "at 87° to its shortest bond (to Ti)", "isotope": "35Cl", "quadrupole_coupling_size_MHz": 11.3, "highest_NQR_line_MHz": 5.99}}}, "structure": {"cell": {"a": 7.342, "b": 14.758, "c": 12.471, "beta": 124.21}, "sites": [["Ti", "2a", 0, 0, 0], ["Ti", "4e", 0.0084, 0.1295, 0.7407], ["Ti", "4e", 0.01, 0.2412, 0.51], ["Ti", "4e", 0.4973, 0.6273, 0.7512], ["Cl", "4e", 0.223, 0.1304, 0.9899], ["Cl", "4e", 0.2268, 0.7481, 0.7388], ["Cl", "4e", 0.2305, 0.5097, 0.7467], ["Cl", "4e", 0.2317, 0.63, 0.4993], ["Cl", "4e", 0.2317, 0.6297, 0.9922], ["Cl", "4e", 0.2524, 0.2486, 0.2502], ["Cl", "4e", 0.2601, 0.1349, 0.509], ["Cl", "4e", 0.2647, 0.0152, 0.7634]], "relaxed_in": "r²SCAN+U (U = 1.4 eV on Ti)", "starting_structure": "a measured one from the Crystallography Open Database"}, "ground_state": {"method": "r²SCAN+U", "program": "dft", "energy_above_hull_meV_per_atom": 13, "magnetic_order": "ferrimagnetic", "kind_of_order_is_decided_in_this_method": false}, "notes_on_the_results": {"notes": ["By Löwdin's projections, Cl5's p orbital along the axis of Vzz holds 1.89 electrons, and the two across it 1.77 each on average; Cl7's p orbital along the axis of Vzz holds 1.90 electrons, and the two across it 1.81 each on average; Cl8's p orbital along the axis of Vzz holds 1.90 electrons, and the two across it 1.81 each on average. These counts move charge from anions to cations, so they compare only between sites with like neighbours, and to about 0.03 electron. In our tests an imbalance of under 0.2 electron followed the gradient poorly.", "Where the asymmetry is near 1, Vzz's sign and axis say little.", "The remaining notes are on the crystal's structure and ground state.", "Its volume ends 13% larger than in the measured structure from which it began, which is beyond the usual error.", "The crystal's relaxation began in space group Pnnm with 46 atoms in the primitive cell, and didn't keep that symmetry.", "The magnetic order is undecided, since the lowest states are too close to rank with confidence.", "The electrons with a U may settle in several states, and this is the lowest that a search found in this cell."]}, "run_times": {"this_property": ["r²SCAN+U single point with electric field gradients (46 atoms, 48 k-points, spin-polarised): 3.2 min on 16 vCPUs (AMD EPYC).", "r²SCAN+U single point (46 atoms, 48 k-points, spin-polarised): 4.1 min on 16 vCPUs (AMD EPYC).", "Together these used 2.0 vCPU-hours."]}}